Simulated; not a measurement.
{"step": "N2O* → NO* + N*", "covered_by": "Cl*, 10 in the cell, or 8.9 a nm²", "face": "Mo(110)", "about": "Part of a network of reactions for the thermal atomic layer deposition of Mo on itself. The slab was cut from the crystal at rev-vdW-DF2's lattice (a = 3.149 Å), and is 6.7 Å thick, with its lowest 50% of atoms held. In rev-vdW-DF2's tests of this slab with Cl, CO and an adatom, a finer k-mesh than the energies' moved an energy of adsorption by up to 0.03 eV (1.5%), a wider cell (where the site was the same) by 0.02 eV (0.8%), and more held layers by 0.02 eV (0.9%), where the percentages are of those energies' mean size. ", "method": "Plane-wave PAW DFT in our DFT code. rev-vdW-DF2 made the structures and vibrations, from starts that learned potentials proposed, and r²SCAN+rVV10, optB88-vdW and RPBE are single points on those structures. optB88-vdW is close kin to rev-vdW-DF2, so their agreement shows little. RPBE has no dispersion, so it binds large fragments too weakly, to the slab and to each other. A star marks what is adsorbed. Energies are electronic, with no zero-point energy unless they say so. PET-MAD ran with D3 dispersion. The slab is Mo64, with its lowest 32 atoms held, in a cell of 1.12 nm² by 22.5 Å, with a dipole correction. Its k-mesh is 2×2 shifted for structures and 3×3 for energies, which are extrapolated from a Gaussian smearing of 0.2 eV. Each energy had a search for lower electronic states. rev-vdW-DF2's also tested for a magnet, and the other methods have spin only where it found one. In a bond or a structure the slab's atoms are marked (s) and the layer's (l), and z is from the slab's highest atom under the layer alone. Atoms count as bonded within 1.22 times the sum of their covalent radii plus 0.1 Å, and hollows of different stacking aren't told apart. Wavenumbers are with the slab held still, so by the reduced mass the stretch of a bond to one of its atoms is too low, by up to about half where that atom is much the lighter. The layer is held still too, so the stretch of a heavy atom's bond to one of its light atoms can be several times too low. The layer's copies are spectators, and whatever the equation names is added to them. Every structure has that same count, which stay whole on the slab but are arranged anew, and its energy is taken against the layer alone, as its own search arranged it, which needn't be the lowest way. What is added can squeeze the spectators into the rest of a small cell, which can cost more than on a wide face at this coverage. Only a metal atom that is added, bare or in a complex, may bond to spectators, and not if one of its ligands is their like. Any other bond to one counts as another species, and so as another step. Whether such a layer would form, or last at a process's temperature, isn't tested here. Each reactant and product is at its lowest found, in a cell of its own with the whole layer. But N2O* was sought by landing the free molecule, so a lower form may lie behind a barrier. A path may pass through such a form, and the values still count from the given one.", "the_layer_alone_in_rev-vdW-DF2": {"copies_by_their_bonds": {"Cl to 3 Mo": 10}}, "search": "The learned potential PET-MAD began 18 scans and 40 guesses with the bonds half made, tried tops in 64 further arrangements of the spectators, and refined the lowest. DFT tried 3 of its lowest paths, and a lower one may exist. Moves between sites, of the spectators too, are taken to be faster than the step.", "known_errors": ["Against 15 barriers of small molecules on Ru, Rh, Ir and NiAl, derived from measurements (three are those of functionals that match molecular beams, one of them RPBE), the mean absolute error was 0.41 eV (46% of the mean size) in rev-vdW-DF2, 0.50 (55%) in r²SCAN+rVV10, 0.35 (39%) in optB88-vdW and 0.16 (18%) in RPBE. On average rev-vdW-DF2 put the 7 from the gas 0.56 eV (77%) too low, the 5 splittings on the surface 0.29 eV (31%) too low and the 3 recombinations 0.28 eV (22%) too high. In rev-vdW-DF2, 29 differences between them of over 0.2 eV (0.87 on average) were 58% off, and 86% had the right sign. So rev-vdW-DF2 missed our pass mark (0.2 eV and 25%, with differences under 50% off and 85% right in sign). RPBE met it. Trends between faces are barely tested. No measured case had a halogen, a precursor or a large ligand, or was on Mo or a silicide.", "That check is of clean faces. Among spectators only two values were checked, water's binding among O on Ru and CO's barrier to burning among O on Rh (with 0.44 of a layer, against the measured 0.5), and the mean absolute error was 0.18 eV (20% of the mean size) in rev-vdW-DF2, 0.33 (37%) in r²SCAN+rVV10, 0.18 (21%) in optB88-vdW and 0.27 (30%) in RPBE. These are too few for a pass.", "A lower arrangement may exist. A fragment that is no step's reactant has seldom had such a start.", "Of 161 random states and tops on covered faces, a search twice as long from another seed found one lower by over 0.1 eV for 29 (18%), by 1.12 eV at most, and only a higher one for 25. It found one for 1 of the 2 that had none.", "In 14 random cases with no spin in the narrower cells, VASP's r²SCAN+rVV10 gave the saddles' heights over their two ends within 0.008 eV of this program's on average (1.0% of their mean size), and 0.04 eV at worst."], "outcome": "The top is a saddle that was converged on DFT's forces, with a negative curvature along its mode. DFT relaxations from its two sides gave the structures before and after it. Those could stop at 0.05 eV/Å, so either may be a shelf and no true minimum.", "top_above_the_reactants_eV": {"covered": {"rev-vdW-DF2": 0.45, "r²SCAN+rVV10": 0.57, "optB88-vdW": 0.39, "RPBE": 0.39, "range": "0.18 eV, 40% of their mean size (0.18 eV without RPBE)"}}, "top_above_the_free_molecule_eV": {"covered": {"rev-vdW-DF2": -0.6, "r²SCAN+rVV10": -0.68, "optB88-vdW": -0.58, "RPBE": 0.72, "range": "1.40 eV, 217% of their mean size (0.10 eV without RPBE)", "signs": "differ, but only by RPBE's"}}, "top_above_the_products_eV": {"covered": {"rev-vdW-DF2": 2.01, "r²SCAN+rVV10": 2.23, "optB88-vdW": 1.97, "RPBE": 1.58, "range": "0.65 eV, 33% of their mean size (0.26 eV without RPBE)"}}, "reaction_energy_eV": {"covered": {"rev-vdW-DF2": -1.56, "r²SCAN+rVV10": -1.66, "optB88-vdW": -1.58, "RPBE": -1.19, "range": "0.47 eV, 31% of their mean size (0.10 eV without RPBE)", "signs": "agree"}}, "entrance": {"about": "A rough estimate of what it costs to get through the layer. PET-MAD pressed the molecule through the layer onto the slab and lifted it off in several ways, and DFT relaxed only the highest point of the lowest one or two, with the height of its centre held and springs that keep its bonds from stretching far, which can raise it. A point whose layer then moved by over 0.8 Å is passed over, so the easiest way in may be lower. It lay 3.1 Å from the slab. That is no saddle, it includes any rearranging of the layer, and the factor has no entropy. The layer moved by up to 0.3 Å in that relaxation, so a point further in may lie higher.", "above_the_free_molecule_eV": {"rev-vdW-DF2": 0.46, "r²SCAN+rVV10": 0.38, "optB88-vdW": 0.46, "RPBE": 1.31, "range": "0.93 eV, 143% of their mean size (0.08 eV without RPBE)", "signs": "agree"}, "°C": [200, 300, 400], "log10_Boltzmann_factor": {"rev-vdW-DF2": [-4.9, -4.1, -3.5], "r²SCAN+rVV10": [-4.0, -3.3, -2.8], "optB88-vdW": [-4.9, -4.1, -3.5], "RPBE": [-13.9, -11.5, -9.8], "range": [9.9, 8.2, 7.0], "range_without_RPBE": [0.9, 0.8, 0.7]}}, "rates": {"about": "By transition-state theory, at kT/h over the highest in free energy of the top and the two sides, with no tunnelling, diffusion or count of equivalent paths. Where two fragments meet, a constant is per site, and is to be multiplied by both coverages. The adsorbate's atoms vibrate harmonically on a rigid slab, with imaginary modes and those under 50 cm⁻¹ raised to that, which understates the entropy of what is loosely bound. They leave out the layer's own vibrations and the entropy of its arrangements.", "°C": [200, 300, 400], "forward": {"rev-vdW-DF2_zero_point_change_to_the_top_eV": -0.05, "rev-vdW-DF2_prefactor_over_the_top_at_300_°C_per_s": "9.6e+12", "log10_rate_constant_per_s": {"rev-vdW-DF2": [8.7, 9.5, 10.1], "r²SCAN+rVV10": [7.4, 8.4, 9.1], "optB88-vdW": [9.3, 10.0, 10.5], "RPBE": [9.3, 10.0, 10.5], "range": [1.9, 1.6, 1.4], "range_without_RPBE": [1.9, 1.6, 1.4]}}, "backward": {"rev-vdW-DF2_zero_point_change_to_the_top_eV": 0.0, "rev-vdW-DF2_prefactor_over_the_top_at_300_°C_per_s": "2.1e+13", "log10_rate_constant_per_s": {"rev-vdW-DF2": [-8.1, -4.3, -1.6], "r²SCAN+rVV10": [-10.4, -6.3, -3.3], "optB88-vdW": [-7.7, -4.0, -1.4], "RPBE": [-3.5, -0.5, 1.6], "range": [6.9, 5.8, 4.9], "range_without_RPBE": [2.7, 2.3, 1.9]}}, "from_the_gas": {"about": "Of an ideal gas that is trapped at every collision, and then either leaves or takes this step, on 15 sites a nm². It assumes a free way to where the path begins, which may be a ready hole in the layer, so the real chance may be orders of magnitude lower, as by the entrance's factor.", "collisions_per_site_and_s_at_10_Pa": [12000.0, 11000.0, 10000.0], "log10_chance_per_collision_if_the_way_in_is_free": {"rev-vdW-DF2": [0.0, 0.0, -0.1], "r²SCAN+rVV10": [0.0, 0.0, 0.0], "optB88-vdW": [0.0, 0.0, -0.1], "RPBE": [-11.6, -10.2, -9.2], "range": [11.6, 10.2, 9.2], "range_without_RPBE": [0.0, 0.0, 0.1]}}}, "in_rev-vdW-DF2": {"apart": {"N2O*": "N to 3 Mo; N to 2 Mo", "N*": "N to 5 Mo", "NO*": "N to 3 Mo; O to 2 Mo"}, "along_the_path": {"before": {"eV_against_the_top_on_the_structures_mesh": -0.37, "parting_N1–N2_Å": 1.38, "bonded": "N to 3 Mo; N to 2 Mo"}, "top": {"eV_against_the_top_on_the_structures_mesh": 0.0, "parting_N1–N2_Å": 1.85, "bonded": "N to 3 Mo; N to 2 Mo"}, "after": {"eV_against_the_top_on_the_structures_mesh": -2.13, "parting_N1–N2_Å": 3.31, "bonded": "N to 4 Mo; N to 3 Mo"}}, "at_the_top": {"bonds_to_the_slab_Å": {"N1–Mo(s)": [1.98, 1.98, 2.01], "N2–Mo(s)": [2.03, 2.46]}, "own_bonds_Å": {"N2–O3": 1.19}, "bader_charge_e": -1.38, "bader_charges_e": {"N1": -1.02, "N2": 0.03, "O3": -0.39}, "work_function_eV": {"the_layer_alone": 4.63, "with_it": 4.9}, "wavenumbers_cm-1": "245i 113 241 295 420 485 510 583 1574", "to_the_nearest_spectators_Å": ["N2–Cl(l) 2.90", "N2–Cl(l) 2.93", "N1–Cl(l) 3.08"]}}, "notes": ["The clean face's top is no saddle.", "In RPBE the reactant lies above the free molecule at this structure, so barriers and rates from that state mean little there."], "doubts": ["Some of these results are doubtful; see the notes after them."], "notes_on_the_results": {"doubts": ["In rev-vdW-DF2 1 of 7 starts of N2O* didn't stay as they were. The lowest of those became NO* + N*, 1.31 eV below the given state, which may be short-lived."]}, "run_times": ["a search for a fragment's layers with the learned potential PET-MAD (80 atoms): 1,005 s on 16 vCPUs (AMD EPYC).", "anneals by molecular dynamics, and relaxations with a learned potential, and not DFT (74 atoms): 76 s on one shared H100.", "relaxations with a learned potential, and not DFT (74 atoms): 2 s on one shared H100.", "rev-vdW-DF2 relaxation of a slab in our DFT code, 5 runs (74 atoms): 46 to 220 s each on 16 vCPUs (AMD EPYC, Intel Xeon).", "rev-vdW-DF2 single point on a slab in our DFT code, with a search for lower electronic states, 3 runs (74 to 77 atoms): 24 to 640 s each on 16 vCPUs (AMD EPYC, Intel Xeon).", "a search for a fragment's poses with the learned potential PET-MAD (67 atoms): 565 s on 16 vCPUs (AMD EPYC).", "a search for a step's saddles with the learned potential PET-MAD, 2 runs (67 to 77 atoms): 511 to 1,146 s each on 16 vCPUs (AMD EPYC).", "a search for a fragment's poses among spectators with the learned potential PET-MAD (77 atoms): 882 s on 16 vCPUs (Intel Xeon).", "rev-vdW-DF2 search for a saddle and its ends in our DFT code, with the learned potential PET-MAD choosing the steps (77 atoms): 3,044 s on 16 vCPUs (Intel Xeon).", "r²SCAN+rVV10 single point on a slab in our DFT code, with a search for lower electronic states, 2 runs (74 to 77 atoms): 142 to 219 s each on 16 vCPUs (AMD EPYC, Intel Xeon).", "optB88-vdW single point on a slab in our DFT code, with a search for lower electronic states, 2 runs (74 to 77 atoms): 40 to 65 s each on 16 vCPUs (AMD EPYC).", "RPBE single point on a slab in our DFT code, with a search for lower electronic states, 2 runs (74 to 77 atoms): 28 to 113 s each on 16 vCPUs (AMD EPYC, Intel Xeon).", "rev-vdW-DF2 force constants of an adsorbate by finite differences in our DFT code (77 atoms): 270 s on 16 vCPUs (AMD EPYC)."]}